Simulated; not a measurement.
{"formula": "CaNi(SO4)2", "space_group": "C2/m", "property": "magnetic ground state among collinear orders", "method": {"name": "r²SCAN+U (U = 2.4 eV on Ni)", "program": "dft", "known_error": "On oxides and halides with a U in our tests, it told rightly whether a magnet has a net moment or is an antiferromagnet in 158 of 184, missed measured ordered moments by 0.3 μB on average, and gave an order to 10 of 11 that really have none. Its competing phases and elements may have used one too. Put on one zero, their energies agreed within 0.13 meV per atom in nine of ten, but about one magnetic run in fifty ended in another state."}, "notes": ["The moments are spins alone, and a site's is that within a sphere whose radius is about 0.4 of its atom's shortest bond.", "In our tests on oxides of divalent Mn or Ni, the gap in r²SCAN with a U was mostly too narrow, by up to 1.8 eV."], "caution": "Some of these results are doubtful; see the notes after them.", "structure": {"cell": {"a": 7.978, "b": 5.217, "c": 6.996, "beta": 92.4}, "sites": [["Ca", "2a", 0, 0, 0], ["Ni", "2c", 0, 0, 0.5], ["S", "4i", 0.3636, 0, 0.7251], ["O", "4i", 0.248, 0, 0.5589], ["O", "4i", 0.2827, 0, 0.91], ["O", "8j", 0.0272, 0.2667, 0.2799]], "relaxed_in": "r²SCAN+U (U = 2.4 eV on Ni)", "starting_structure": "a calculated one from the Alexandria database"}, "values": {"magnetic_order": "antiferromagnetic", "kind_of_order_is_decided_in_this_method": true, "net_moment_μB_per_formula_unit": 0.0, "site_moments_μB": {"Ni": [1.73, -1.73]}, "list_of_orders": [{"order": "the ground state's order (spins opposed in half of the Ni–Ni pairs at 4.77 Å and none at 7.00 Å)", "energy_meV_per_magnetic_atom": -2.4}, {"order": "spins opposed in half of the Ni–Ni pairs at 4.77 Å and all at 7.00 Å", "energy_meV_per_magnetic_atom": -2.4}, {"order": "spins opposed in all of the Ni–Ni pairs at 4.77 Å and all at 7.00 Å", "energy_meV_per_magnetic_atom": -0.2}, {"order": "spins opposed in all of the Ni–Ni pairs at 4.77 Å and none at 7.00 Å", "energy_meV_per_magnetic_atom": -0.2}, {"order": "parallel spins", "energy_meV_per_magnetic_atom": 0}]}, "ground_state": {"method": "r²SCAN+U", "program": "dft", "energy_above_hull_meV_per_atom": 15}, "notes_on_the_results": {"notes": ["By their coarse meshes of k-points, the list's energies can be several meV off.", "Spins are opposed in half of the Ni–Ni pairs at 4.77 Å and in all at 5.22 Å. The spins form alternating (110) layers, 4.4 Å apart.", "This is the lowest state found from seven collinear starts. The list's distances and energies, per Ni, are from rougher runs with fewer k-points, on the structure relaxed from parallel spins. With the full k-points, and relaxed only where that promised a gain, this state lies 2.4 meV per Ni below parallel spins. Relaxing this order promised next to no gain, so its structure is the one to which the parallel start relaxed. The list leaves out further states, from 0.0 up."]}}